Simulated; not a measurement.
{"formula": "Fe3(P2O7)2", "space_group": "P2_1/c", "property": "orbital make-up of the electronic states", "method": {"name": "r²SCAN+U (U = 2.5 eV on Fe), with Löwdin's projections of the states", "program": "our DFT code", "known_error": "In our tests on eleven compounds of Cr to Ni, VASP's U, which acts on other orbitals than our DFT code's, gave the d states 1 to 9 points more of the valence edge, in one made the lowest empty state another band's, and moved the d states' centre up by up to 0.4 eV and the anion's p down by up to 0.6 in the five where those were compared, while another choice of orbitals often changes a share by 10 to 60% of itself."}, "notes": ["Our DFT code projects the states on free atoms' orbitals, made orthogonal by Löwdin's method, and our own script averages over energy, so counts and shares are approximate.", "A shell's centre is the mean energy of the middle 80% of its filled states, over all its element's atoms, and its marks are the means around their 10% and 90% points. Its count includes its share of the bonds, so a formally empty shell has one too.", "Energies are from the valence-band top, and states are counted down to −12 eV. A shell may have gaps between its marks, so its centre is a mean and needn't be a level. Weight in a distant band can pull a mark far out, and the centre too.", "The U lowers the filled states of the shell that it acts on and raises the empty ones, so these figures depend on its size.", "The shares of the highest filled and the lowest empty state are means over any states that are degenerate with them. Those within 0.3 eV can differ, since a flatter band nearby can outweigh that state.", "The rest of the states lies in shells that aren't named, such as most elements' outer s, or in no orbital, as between the atoms. Most metals' empty p shells aren't projected on, so their neighbours' counts and shares take in part of that weight.", "The remaining notes are on the crystal's structure and ground state.", "In our tests on oxides, the gap in r²SCAN with a U missed measured ones by 0.5 eV on average, and was about as often too wide as too narrow.", "r²SCAN+U can choose the wrong magnetic order, or give one to a crystal that really has none."], "caution": "Some of these results are doubtful; see the notes after them.", "structure": {"cell": {"a": 7.198, "b": 7.792, "c": 9.363, "beta": 110.41}, "sites": [["Fe", "2a", 0, 0, 0], ["Fe", "4e", 0.1961, 0.1311, 0.533], ["P", "4e", 0.1175, 0.7111, 0.8038], ["P", "4e", 0.4049, 0.0542, 0.2948], ["O", "4e", 0.0115, 0.2184, 0.8652], ["O", "4e", 0.0382, 0.5767, 0.8915], ["O", "4e", 0.1532, 0.6224, 0.3867], ["O", "4e", 0.2767, 0.1369, 0.1431], ["O", "4e", 0.3188, 0.6353, 0.7967], ["O", "4e", 0.3808, 0.1517, 0.4268], ["O", "4e", 0.381, 0.5206, 0.1871]], "relaxed_in": "r²SCAN+U (U = 2.5 eV on Fe)", "starting_structure": "a calculated one from the Materials Project"}, "values": {"filled_shells": {"Fe 3d": {"electrons_per_atom": 5.8, "centre_eV": -5.97, "lower_mark_eV": -8.9, "upper_mark_eV": -1.6}, "P 3p": {"electrons_per_atom": 1.1, "centre_eV": -7.01, "lower_mark_eV": -10.6, "upper_mark_eV": -3.7}, "O 2p": {"electrons_per_atom": 5.1, "centre_eV": -4.6, "lower_mark_eV": -8.6, "upper_mark_eV": -2.1}}, "shares_within_0.3_eV_of_the_valence_band_top_percent": {"Fe 3d": 94, "O 2p": 4, "the rest": 2}, "shares_within_0.3_eV_of_the_conduction_band_bottom_percent": {"Fe 3d": 91, "O 2p": 8, "P 3p": 1, "the rest": 1}, "shares_of_the_highest_filled_state_percent": {"Fe 3d": 94, "O 2p": 4, "the rest": 2}, "shares_of_the_lowest_empty_state_percent": {"Fe 3d": 91, "O 2p": 6, "P 3p": 1, "the rest": 1}}, "ground_state": {"method": "r²SCAN+U", "program": "our DFT code", "energy_above_hull_meV_per_atom": 22, "magnetic_order": "antiferromagnetic"}, "notes_on_the_results": {"notes": ["What a shell has below the lowest energy that is counted, as in the 2s bands of N, O and F, is left out, so its count can be short. That limit may run through a band here, so the marks and centres of P 3p may depend on it.", "The remaining notes are on the crystal's structure and ground state.", "The crystal lies 22 meV per atom above another structure of this formula, one from the Materials Project in space group Pnma.", "The electrons with a U may settle in several states, and this is the lowest that a search found in this cell."]}, "run_times": {"this_property": ["Our DFT code, r²SCAN+U single point with density of states (84 atoms, 36 k-points, 225-point k-mesh for the density of states, spin-polarised): 18 min on 16 vCPUs (AMD EPYC)."]}}